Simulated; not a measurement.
{"formula": "BaSm2CuO5", "space_group": "Pnma", "property": "relaxed structure and ground state", "method": {"name": "HSEsol", "program": "our DFT code", "in_general": "The crystal is relaxed with density functional theory in our DFT code, a plane-wave PAW code, using HSEsol, a hybrid of PBEsol with a quarter of exact exchange at short range, with spin. DFT starts from a learned potential's guess (PET-MAD or PET-OMat) where that lies near the starting structure, and from the starting structure too where the guess goes far. A few collinear magnetic orders are tried wherever a moment survives, and the relaxation keeps the starting symmetry unless such an order lowers it. All this is at 0 K, for perfectly ordered crystals, without zero-point energy, spin–orbit coupling, a Hubbard U or long-range dispersion forces. Here r²SCAN relaxes each crystal first and searches its magnetic orders. HSEsol then relaxes it again on a coarser k-mesh, and its energy is corrected to the usual mesh by the change that r²SCAN shows between the two. In HSE06, where we tested it, that leaves an error of about 2 meV per atom in an insulator, and up to 20 in a metal. Where both functionals give a crystal no moments and a gap of over 0.15 eV, and r²SCAN shows that the coarser mesh displaces its structure, that is corrected in the same way.", "caveats": ["Holding 4f in the core can leave false steps in formation energy against La and Lu, which keep it in the valence. We haven't measured them in HSEsol. A frozen 4f shell overstates the lanthanides' contraction. In our r²SCAN tests against measured cells, insulators' volumes were typically 2% too large with Pr or Nd and 1 to 2% too small with Dy to Tm, against 0.5% too large with Y, La or Lu.", "HSEsol keeps HSE06's screening length, which HSE06's authors chose partly by its agreement with 13 solids' measured band gaps, and this crystal may have been among them.", "Our PAW files hold the 4f electrons of Sm in the core, as those of a trivalent ion, so its 4f moments and levels are left out unless a method treats that shell by name."]}, "notes": ["Sm is calculated as trivalent, with its 4f electrons held in the core, so their moment and levels are left out. Its PAW file is pslibrary's, regenerated by Quantum ESPRESSO 7.5's atomic code with an added f projector that was set by agreement with VASP.", "Holding 4f in the core can leave false steps in formation energy against La and Lu, which keep it in the valence. We haven't measured them in HSEsol. A frozen 4f shell overstates the lanthanides' contraction. In our r²SCAN tests against measured cells, insulators' volumes were typically 2% too large with Pr or Nd and 1 to 2% too small with Dy to Tm, against 0.5% too large with Y, La or Lu."], "structure": {"cell": {"a": 12.248, "b": 5.696, "c": 7.216}, "sites": [["Ba", "4c", 0.0935, 0.25, 0.0687], ["Sm", "4c", 0.2113, 0.25, 0.6136], ["Sm", "4c", 0.4256, 0.25, 0.895], ["Cu", "4c", 0.3398, 0.25, 0.2851], ["O", "4c", 0.4021, 0.25, 0.5739], ["O", "8d", 0.0674, 0.5115, 0.6683], ["O", "8d", 0.2275, 0.0083, 0.3495]], "relaxed_in": "HSEsol", "starting_structure": "a measured one from the Crystallography Open Database", "before_relaxation": {"space_group": "Pnma", "cell": {"a": 12.405, "b": 5.744, "c": 7.283}, "sites": [["Ba", "4c", 0.0942, 0.25, 0.0679], ["Sm", "4c", 0.211, 0.25, 0.6146], ["Sm", "4c", 0.4261, 0.25, 0.8946], ["Cu", "4c", 0.3408, 0.25, 0.2868], ["O", "4c", 0.405, 0.25, 0.576], ["O", "8d", 0.063, 0.511, 0.668], ["O", "8d", 0.226, 0.006, 0.351]]}}, "values": {"volume_Å3_per_atom": 13.99, "density_g_per_cm3": 7.67, "formation_energy_eV_per_atom": -2.843, "band_gap_eV": 3.58, "least_direct_gap_eV": 3.67, "magnetic_order_without_4f_moments": "antiferromagnetic", "net_spin_moment_without_4f_moments_μB_per_formula_unit": 0.0, "largest_atomic_spin_moment_without_4f_moments_μB": 0.7}, "measured": ["Measured at an unlisted temperature: a = 12.405 Å, b = 5.744 Å and c = 7.283 Å (Schiffler and Müller-Buschbaum, Zeitschrift für anorganische und allgemeine Chemie, 1986; COD 2002374). The relaxed volume is 3.0% smaller. In the measured cell, the relaxed fractional coordinates put every atom within 0.06 Å of its measured place."], "notes_on_the_results": {"notes": ["Relaxed BaSm₂CuO₅: space group Pnma, 36 atoms in the primitive cell, 13.99 Å³ per atom, 7.67 g/cm³", "Neighbours: Ba has 11 O at 2.56 to 3.27 Å and 1 Cu at 3.28 Å. Sm1 has 7 O at 2.34 to 2.37 Å. Sm2 has 7 O at 2.33 to 2.41 Å and 1 Cu at 3.00 Å. Cu has 5 O (2 at 1.96, 2 at 2.00 and 1 at 2.22 Å) and 2 Sm at 2.85 and 3.00 Å [CuO₅ square pyramid]. O1 has 1 Cu at 2.22 Å, 2 Sm at 2.34 and 2.35 Å and 3 Ba (1 at 2.56 and 2 at 2.85 Å). O2 and O3 have 1 Cu at 1.96 to 2.00 Å, 3 Sm at 2.33 to 2.41 Å and 2 Ba at 2.95 to 3.27 Å. The shortest Sm–Sm distance is 3.32 Å, Ba–Sm 3.59 Å and Ba–Ba 3.79 Å.", "Formation energy: −2.843 eV per atom, from bcc Ba (space group Im-3m), rhombohedral Sm (space group R-3m), fcc Cu (space group Fm-3m) and O₂ molecules.", "Magnetism: antiferromagnetic, with no net moment. Spins are parallel out to 5.70 Å, and opposed in all of the Cu–Cu pairs at 5.76 Å and in all at 6.14 Å. The spins form (100) layers 2.2 to 3.9 Å apart, two up and two down. The moments within atomic spheres, whose radii are about 0.4 of each atom's shortest bond and so grow with it, are Cu ±0.70, O2 ±0.08, O3 ±0.08 μB. Sm's 4f moment is left out, since its 4f electrons are held in the core. r²SCAN searched the magnetic orders from 14 collinear starts, and its best with opposed spins was then relaxed in HSEsol, as were parallel spins. In HSEsol it lies 4.2 meV per Cu below them. In r²SCAN itself, the best order with opposed spins lies 9.4 meV per Cu below parallel spins.", "r²SCAN had relaxed the crystal to 14.43 Å³ per atom.", "Band gap (HSEsol): 3.58 eV, indirect, from the zone-boundary point k = (0.5, 0, 0) to a point near k = (0.48, 0.36, 0). The least direct gap is 3.67 eV, at a point near k = (0.48, 0.36, 0). On this structure r²SCAN's gap is 1.59 eV, and its least direct gap is 1.67 eV. Here k is in the reciprocal axes of the conventional cell."]}, "run_times": {"this_calculation": ["The learned potential PET-OMat, first guess at the structure, which DFT may not use (36 atoms): 9 s on 4 vCPUs (Intel Xeon).", "Our DFT code, r²SCAN single point, 12 runs (36 atoms): from 16 s (12 k-points, light settings) to 98 s (16 k-points, spin-polarised) on 4 vCPUs, summing to 7.8 min.", "Our DFT code, r²SCAN single point, 13 runs (spin-polarised): from 12 s (36 atoms, 24 k-points, light settings) to 1.8 min (72 atoms, 8 k-points, light settings) on 16 vCPUs, summing to 8.9 min.", "Our DFT code, r²SCAN relaxation (36 atoms, 40 k-points, spin-polarised, 5 steps): 72 s on 16 vCPUs (Intel Xeon).", "Our DFT code, HSEsol single point, 4 runs (36 atoms, 18 k-points, spin-polarised): 3.7 to 9.6 min each on 32 vCPUs, summing to 26 min.", "Our DFT code, PBEsol+U single point, 4 runs (36 atoms, 6 k-points, spin-polarised): 20 to 33 s each on 4 vCPUs (AMD EPYC), summing to 1.8 min.", "Our DFT code, PBEsol+U search for the lowest filling of the orbitals, 2 runs (36 atoms, 6 k-points, spin-polarised, light settings): 23 s each on 4 vCPUs (AMD EPYC).", "Our DFT code, HSEsol relaxation, 2 runs (36 atoms, 18 k-points, spin-polarised, 7 steps): 22 to 50 min each on 32 vCPUs.", "Our DFT code, r²SCAN single point with band energies, 3 runs (36 atoms, 105 k-points, spin-polarised): from 2.9 min (bands at 71 k-points) to 3.6 min (bands at 60 k-points) on 16 vCPUs (Intel Xeon), summing to 10 min.", "Our DFT code, HSEsol single point with band energies (36 atoms, 18 k-points, bands at 7 k-points, spin-polarised): 9.7 min on 32 vCPUs (AMD EPYC).", "Together these used 63 vCPU-hours."]}}